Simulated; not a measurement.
{"formula": "Ag3TaTe2Se2", "space_group": "Cmm2", "property": "Seebeck coefficient against doping and temperature", "of": {"carriers": "holes"}, "method": {"name": "Boltzmann equation at a constant relaxation time, on HSE06's bands with spin–orbit coupling, as our own script fitted them to its levels and r²SCAN's", "program": "The DFT code and BoltzTraP2 26.3.1", "known_error": "In our only tests with gaps over 1 eV in r²SCAN, on three oxides and TiCoSb, whose gaps reach 2.2 eV, it fell short of all 14 measured coefficients, typically by a third."}, "notes": ["BoltzTraP2 interpolated the bands from 214 k-points that symmetry leaves distinct, and misses further points near the edges by about 2 meV.", "Each mass is that of one parabolic band with as many holes and the same conductivity or Seebeck coefficient.", "The values without an axis are for grains of all orientations side by side.", "While one sign of carrier conducts, the coefficient depends on how the relaxation time changes with energy, and not on its length. The second set of values has scattering in proportion to the density of states, which in doped crystals missed measurements by more, nearly always falling short, and sometimes had the wrong sign.", "Doping only moves the Fermi level in the static crystal's bands, which is crude at 10²¹ per cm³. Phonon drag and polarons are left out, and whether the crystal can be so doped or so heated isn't calculated.", "The remaining notes are on the crystal's structure and ground state.", "r²SCAN+rVV10 puts Cu's and Ag's filled d levels too high, so such a compound's gap is typically 0.6 to 1.1 eV too narrow, and can close."], "values": {"net_doping_per_cm3": [1e+18, 1e+19, 1e+20, 1e+21], "seebeck_coefficient_microvolt_per_K": {"300 K": [406, 215, 74, 44], "600 K": [511, 317, 154, 81], "900 K": [596, 400, 224, 108]}, "seebeck_coefficient_with_scattering_by_density_of_states_microvolt_per_K": {"300 K": [354, 165, 29, 9], "600 K": [438, 243, 70, 12], "900 K": [496, 299, 116, 19]}, "seebeck_coefficient_by_axis_microvolt_per_K": {"a": {"300 K": [407, 216, 74, 37], "600 K": [509, 314, 148, 69], "900 K": [586, 390, 212, 95]}, "b": {"300 K": [411, 219, 80, 47], "600 K": [524, 330, 170, 85], "900 K": [614, 418, 242, 113]}, "c": {"300 K": [400, 209, 68, 51], "600 K": [501, 306, 143, 90], "900 K": [586, 390, 216, 118]}}, "conductivity_over_relaxation_time_1e18_per_ohm_m_s": {"300 K": [0.051, 0.51, 4.4, 29], "600 K": [0.046, 0.45, 4.0, 28], "900 K": [0.039, 0.39, 3.6, 26]}, "conductivity_over_relaxation_time_by_axis_1e18_per_ohm_m_s": {"a": {"300 K": [0.062, 0.62, 5.4, 31], "600 K": [0.055, 0.55, 4.8, 29], "900 K": [0.046, 0.46, 4.2, 27]}, "b": {"300 K": [0.045, 0.45, 4.2, 36], "600 K": [0.042, 0.42, 4.0, 34], "900 K": [0.039, 0.39, 3.7, 32]}, "c": {"300 K": [0.047, 0.46, 3.7, 20], "600 K": [0.039, 0.39, 3.3, 21], "900 K": [0.032, 0.31, 2.8, 20]}}, "fermi_level_below_the_valence_band_top_eV": {"300 K": [-0.06, 0.01, 0.13, 0.38], "600 K": [-0.18, -0.05, 0.11, 0.37], "900 K": [-0.33, -0.15, 0.06, 0.34]}, "conductivity_mass_in_electron_masses": {"300 K": [0.55, 0.55, 0.64, 0.96], "600 K": [0.62, 0.63, 0.7, 1.0], "900 K": [0.72, 0.73, 0.79, 1.1]}, "seebeck_mass_in_electron_masses": {"300 K": [0.51, 0.51, 0.55, 1.5], "600 K": [0.57, 0.58, 0.68, 1.4], "900 K": [0.74, 0.75, 0.84, 1.3]}, "highest_power_factor_over_relaxation_time_1e10_W_per_m_K2_s": {"300 K": 5.8, "600 K": 18, "900 K": 31}, "doping_at_that_power_factor_per_cm3": {"300 K": 9e+20, "600 K": 9e+20, "900 K": 9e+20}, "seebeck_coefficient_at_that_power_factor_microvolt_per_K": {"300 K": 47, "600 K": 83, "900 K": 114}, "with_a_coefficient_of_at_least_100_microvolt_per_K": {"highest_power_factor_over_relaxation_time_1e10_W_per_m_K2_s": {"300 K": 2.8, "600 K": 17}, "doping_at_that_power_factor_per_cm3": {"300 K": 3e+19, "600 K": 5e+20}, "seebeck_coefficient_at_that_power_factor_microvolt_per_K": {"300 K": 133, "600 K": 101}}, "gap_of_these_bands_eV": 1.87}, "structure": {"cell": {"a": 8.58, "b": 9.116, "c": 6.233}, "sites": [["Ag", "2a", 0, 0, 0], ["Ag", "4c", 0.25, 0.25, 0.4907], ["Ta", "2a", 0, 0, 0.4968], ["Te", "4d", 0.26, 0, 0.2484], ["Se", "4e", 0, 0.2191, 0.7258]], "relaxed_in": "r²SCAN+rVV10", "starting_structure": "a calculated one, made by putting other elements into a structure from the Materials Project or the Crystallography Open Database and relaxing it with the learned potential PET-OMat"}, "ground_state": {"method": "r²SCAN+rVV10", "program": "dft", "energy_above_hull_meV_per_atom": 73, "magnetic_order": "none"}, "notes_on_the_results": {"notes": ["The bands are r²SCAN's, corrected by a fit to HSE06's own levels at 38 k-points. Near the edges the fit misses a point that is left out of it by about 5 meV, on average.", "The bands have a gap of 1.87 eV, against a gap of 1.41 eV in r²SCAN with spin–orbit coupling.", "Within 0.3 eV of their top, the valence bands have maxima at the zone-boundary point k = (0, 1, 0.5) (one valley) and at the zone-boundary point k = (0, 1, 0.5) (one valley, 0.24 eV lower). Here k is in the reciprocal axes of the conventional cell. Valleys with a barrier of under 15 meV between them count as one.", "The highest power factor is sought among the dopings of 10¹⁷ to 10²¹ per cm³ that give the coefficient the carriers' own sign, and leave the Fermi level within 0.5 eV of the gap. At 300 and 600 K its coefficient is under 100 μV/K in size, so the carriers' own conduction of heat would leave a poor thermoelectric."]}, "run_times": {"this_property": ["r²SCAN single point, 2 runs (8 atoms): 10 s (36 k-points) and 20 s (150 k-points) on 4 vCPUs (AMD EPYC).", "r²SCAN single point with band energies, 3 runs (8 atoms, 36 k-points): from 11 s (bands at 10 k-points) to 25 s (bands at 66 k-points) on 4 vCPUs (AMD EPYC), summing to 52 s.", "r²SCAN+SOC single point with band energies, 4 runs (8 atoms, 36 k-points): from 20 s (bands at 36 k-points) to 34 s (bands at 78 k-points) on 16 vCPUs, summing to 1.9 min.", "r²SCAN+SOC single point with band energies, 3 runs (8 atoms, 36 k-points): from 27 s (bands at 4 k-points) to 61 s (bands at 9 k-points) on 4 vCPUs (Intel Xeon), summing to 2.1 min.", "Gaussian-process model of a hybrid's correction to the bands, 3 runs: 2 s each on 4 vCPUs (AMD EPYC), summing to 6 s.", "HSE06+SOC single point with band energies, 3 runs (8 atoms, 3×3×3 k-mesh, light settings): from 1.9 min (bands at 9 k-points) to 3.1 min (bands at 12 k-points) on 16 vCPUs (AMD EPYC), summing to 6.9 min.", "BoltzTraP2, band interpolation and Boltzmann transport (8 atoms, 18 bands, 214 irreducible k-points): 5 s on 4 vCPUs (AMD EPYC).", "BoltzTraP2, band interpolation and search for valleys (8 atoms, 18 bands, 214 irreducible k-points): 3 s on 4 vCPUs (AMD EPYC).", "Together these used 2.6 vCPU-hours."]}}